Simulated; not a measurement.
{"formula": "Pr2O2Te", "space_group": "I4/mmm", "property": "quasiparticle band gap", "method": {"name": "G₀W₀ from r²SCAN, without phonons or spin–orbit coupling, but for the values that name the coupling", "program": "our DFT code", "known_error": "In our tests on six semiconductors with 4f electrons in the core, G₀W₀ from r²SCAN missed the measured optical gap by up to 0.5 eV, either way."}, "notes": ["The 4f electrons of Pr are held in the core, so this is the gap between the other bands, and any 4f level inside it is missed. There is no harder PAW file with that core, so every run has the usual one for Pr.", "Spin–orbit coupling on Te can narrow the gap by tenths of an eV or more where its p or d states form a band edge, above all a degenerate one.", "Excitons absorb light below this gap: by some tens of meV in a covalent semiconductor, by up to several tenths of an eV in an oxide, and by 1 to 4 eV where molecular ions or separate groups, such as NO₂⁻ or VO₄³⁻, hold them.", "Our DFT code gives the quasiparticle levels, and our own scripts extrapolate them in plane waves and k-points and interpolate them onto a denser mesh of k-points.", "Coordinates of k are in the reciprocal axes of the conventional cell.", "The remaining notes are on the crystal's structure and ground state.", "Pr is calculated as trivalent, with its 4f electrons held in the core, so their moment and levels are left out. Its PAW file is pslibrary's, regenerated with an added f projector that was set by agreement with VASP.", "Pr's filled 4f level can really lie above the anions' bands, and narrow the gap greatly. Pr₂O₃'s measured optical gap is 3.9 eV (quoted by Boust et al., arXiv:2110.00400), while in our test HSE06 gave 5.3 with Pr's 4f shell frozen.", "The ground state's values with spin–orbit coupling are our DFT code's without it, plus the changes that VASP finds in r²SCAN, since our DFT code can't add it with our PAW files that hold 4f electrons in the core."], "caution": "Some of these results are doubtful; see the notes after them.", "structure": {"cell": {"a": 4.097, "c": 13.063}, "sites": [["Pr", "4e", 0, 0, 0.3406], ["O", "4d", 0, 0.5, 0.25], ["Te", "2a", 0, 0, 0]], "relaxed_in": "r²SCAN", "starting_structure": "a measured one from the Crystallography Open Database"}, "values": {"band_gap_eV": 3.07, "gap_type": "indirect", "valence_top_at": "near k = (0.38, 0, 0)", "conduction_bottom_at": "zone-boundary point k = (0.5, 0.5, 0)", "least_direct_gap_eV": 3.67, "least_direct_gap_at": "zone-boundary point k = (0, 0, 1)", "numerical_error_eV": 0.06, "quasiparticle_weight_at_valence_top": 0.79, "quasiparticle_weight_at_conduction_bottom": 0.8, "gap_between_the_same_states_in_r²SCAN_eV": 2.06, "gap_between_the_same_states_with_bare_exchange_eV": 7.9, "band_gap_with_spin_orbit_eV": 2.95, "least_direct_gap_with_spin_orbit_eV": 3.4}, "measured": ["Measured: band gap 2.6 eV (powder, diffuse reflectance)."], "ground_state": {"method": "r²SCAN", "program": "our DFT code", "energy_above_hull_meV_per_atom": 0, "band_gap_eV": 2.05, "band_gap_with_spin_orbit_eV": 1.93, "magnetic_order_without_4f_moments": "none"}, "notes_on_the_results": {"notes": ["On 75 k-points, with the screening and the empty bands cut off at 100 eV, G₀W₀'s gap is an unconverged 2.89 eV. Extrapolating the mesh, from 32 and 75 points, changes that by +0.01 eV. Extrapolating the basis, by runs with harder PAW files and cutoffs of up to 260 eV on a coarser mesh, and by a remainder that is fitted to higher cutoffs in small cells, changes it by +0.18 eV. An edge lies between the mesh's points, where the correction is interpolated. The numerical error is about ±0.06 eV, mostly from the basis.", "The gap with spin–orbit coupling is G₀W₀'s, less the 0.12 eV that the coupling takes from the gap in VASP's r²SCAN on this structure. That is only an estimate, and may be too wide, since VASP's band edges weren't searched for. The least direct gap with it is estimated in the same way. The coupling can't be added in our DFT code, since our PAW files with 4f electrons in the core are only scalar-relativistic.", "The remaining notes are on the crystal's structure and ground state.", "The ground state's band edges weren't searched for again with spin–orbit coupling, so its gap with that may be too wide."]}, "run_times": {"this_property": ["Our DFT code, G₀W₀@r²SCAN quasiparticle energies with their ground state, 6 runs (5 atoms): from 6 s (16 k-points, 274 bands, 100 eV screening cutoff) to 52 s (16 k-points, 1,069 bands, 260 eV screening cutoff) on 4 vCPUs (AMD EPYC), summing to 1.9 min.", "Our DFT code, r²SCAN single point with band energies (5 atoms, 100 k-points, bands at 10 k-points): 3 s on 4 vCPUs (Intel Xeon 6975P-C).", "Together these used 7.8 vCPU-minutes."]}}